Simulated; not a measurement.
{"formula": "C4H16Cl2N8NiS4", "space_group": "I4", "property": "effective masses", "method": {"name": "r²SCAN+rVV10 without spin–orbit coupling or phonons, as the bare bands' conductivity masses, averaged over each edge's carriers at 300 K", "program": "The DFT code and BoltzTraP2 26.3.1"}, "notes": ["A carrier's mass is the harmonic mean over directions.", "The distance to the next band is the least at one k-point, among the states within 0.1 eV of the edge.", "The masses are averaged over magnetic domains.", "The moments are held in their order, which a real crystal may have lost at 300 K. Another order, even of nearly the same energy, can halve or double a heavy mass.", "Values are capped at 50 mₑ. A heavier mass is only rough, and the interpolation's noise can make it far too light.", "The remaining notes are on the crystal's structure and ground state.", "Without a U, the gap in r²SCAN+rVV10 of a compound with moments on an open d shell can be several times too narrow.", "r²SCAN+rVV10 can choose the wrong magnetic order, or give one to a crystal that really has none."], "caution": "Some of these results are doubtful; see the notes after them.", "structure": {"cell": {"a": 9.544, "c": 8.754}, "sites": [["Ni", "2a", 0, 0, 0.0004], ["C", "8c", 0.1533, 0.3269, 0.0785], ["N", "8c", 0.0453, 0.6993, 0.5445], ["N", "8c", 0.2091, 0.2592, 0.1962], ["H", "8c", 0.0113, 0.3478, 0.4618], ["H", "8c", 0.0021, 0.7796, 0.6039], ["H", "8c", 0.162, 0.8269, 0.2217], ["H", "8c", 0.2006, 0.7888, 0.7592], ["S", "8c", 0.0247, 0.2529, 0.9679], ["Cl", "2a", 0, 0, 0.2744], ["Cl", "2a", 0, 0, 0.714]], "relaxed_in": "r²SCAN+rVV10", "starting_structure": "a calculated one from the Materials Project"}, "values": {"electron_mass_mₑ": 43, "electron_masses_by_direction_mₑ": {"in the ab plane": 39, "along c": "over 50"}, "electron_density_of_states_mass_mₑ": 9.8, "effective_density_of_conduction_states_at_300_K_per_cm3": 7.7e+20, "distance_to_the_next_conduction_band_of_its_spin_eV": 0.09, "hole_mass_mₑ": 21, "hole_masses_by_direction_mₑ": {"in the ab plane": 14, "along c": "over 50"}, "hole_density_of_states_mass_mₑ": 12, "effective_density_of_valence_states_at_300_K_per_cm3": 1e+21, "distance_to_the_next_valence_band_of_its_spin_eV": 0.51}, "ground_state": {"method": "r²SCAN+rVV10", "program": "dft", "energy_above_hull_meV_per_atom": 67, "magnetic_order": "antiferromagnetic"}, "notes_on_the_results": {"notes": ["Electrons: 39.3 mₑ in the ab plane and 55 along c, with a harmonic mean of 43.4. Their density-of-states mass, with all bands and valleys, is 9.79 mₑ. At the edge's own wavevector, the next band of its spin lies 0.15 eV higher. Among the states within 0.1 eV of the edge, that vertical distance falls to about 0.09 eV.", "Holes: 14.3 mₑ in the ab plane and 650 along c, with a harmonic mean of 21.2. Their density-of-states mass, with all bands and valleys, is 11.8 mₑ. At the edge's own wavevector, the next band of its spin lies 0.62 eV lower. Among the states within 0.1 eV of the edge, that vertical distance falls to about 0.51 eV.", "The gap of these bands, 2.01 eV, is well under HSE06's, 3.68, but HSE06 can overstate the gaps of such compounds, so either may be the nearer.", "The magnetic cell is twice as large as the crystal's primitive cell. That folds the bands, so the next band can be the same one, brought from another wavevector.", "The remaining notes are on the crystal's structure and ground state.", "The spins lie 8.0 Å or more apart and hardly couple, so they would be paramagnetic at all but the lowest temperatures."], "on_the_method": {"known_error": "We have no test on magnets or on crystals of molecules or on bands as narrow as its electrons' and holes', whose masses depend strongly on the functional, and whose real carriers often hop as small polarons."}}, "run_times": {"this_property": ["r²SCAN+rVV10 single point with band energies, 5 runs (70 atoms, 64 k-points, spin-polarised): from 2.1 min (bands at 1 k-point) to 15 min (bands at 320 k-points) on 16 vCPUs (Intel Xeon), summing to 39 min.", "BoltzTraP2, band interpolation and Boltzmann transport (70 atoms, 6 bands, 51 irreducible k-points): 2 s on 4 vCPUs (AMD EPYC).", "Together these used 10 vCPU-hours."]}}